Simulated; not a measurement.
{"formula": "Sr3Ag2Al4", "space_group": "C2/m", "property": "relaxed structure and formation energy", "method": {"name": "r²SCAN", "program": "dft", "known_error": "On alloys and other crystals with few anions or none in our tests, it missed measured formation enthalpies by 0.05 eV per atom and volumes by 1.5% on average. Its competing phases and elements may have used any of our builds. Put on one zero, their energies agreed within 0.13 meV per atom in nine of ten, but about one magnetic run in fifty ended in another state."}, "notes": ["A learned potential took the relaxation's first steps, and DFT finished it. No distortion of lower symmetry was looked for, except any that an order of spins or orbitals brings, so the crystal may be unstable against one.", "The hull is built from a list of measured and predicted phases of these elements, in the same method. Most of those were relaxed by a learned potential and then loosely by DFT, which in a few left the potential's cell as it was.", "In our tests the cohesive energies of 22 transition metals missed by 0.4 eV per atom on average, and a compound carries its elements' errors in proportion.", "The states at the Fermi level are averaged over about 0.1 eV.", "A label such as Sr1 counts that element's sites, in the structure's order.", "The formation energy is relative to fcc Sr (ferromagnetic in r²SCAN, unlike the real metal; the moments lower that metal by about 8 meV per Sr atom), fcc Ag and fcc Al.", "Our list of phases has no other structure of this formula, so none was compared."], "structure": {"cell": {"a": 11.833, "b": 4.399, "c": 9.96, "beta": 110.79}, "sites": [["Sr", "2a", 0, 0, 0], ["Sr", "4i", 0.4033, 0, 0.3071], ["Ag", "4i", 0.3204, 0, 0.7082], ["Al", "4i", 0.1658, 0, 0.438], ["Al", "4i", 0.271, 0, 0.9442]], "relaxed_in": "r²SCAN", "before_relaxation": {"source": "a calculated one from the Alexandria database", "space_group": "C2/m", "cell": {"a": 11.854, "b": 4.406, "c": 10.039, "beta": 111.02}, "sites": [["Sr", "2a", 0, 0, 0], ["Sr", "4i", 0.4016, 0, 0.3064], ["Ag", "4i", 0.322, 0, 0.7094], ["Al", "4i", 0.1623, 0, 0.4378], ["Al", "4i", 0.2707, 0, 0.9448]]}}, "values": {"formation_energy_eV_per_atom": -0.246, "energy_above_hull_meV_per_atom": 52, "cohesive_energy_eV_per_atom": 3.08, "band_gap_eV": 0.0, "states_at_fermi_level_per_eV_per_atom": 0.5, "unenhanced_sommerfeld_coefficient_mJ_per_K2_per_mol_of_atoms": 1.19, "density_g_per_cm3": 4.02, "volume_Å3_per_atom": 26.93, "magnetic_order": "none", "dimensions_of_bonding": 3, "is_polar": false, "nearest_neighbours_Å": {"Al–Al": 2.59, "Ag–Al": 2.62, "Sr–Ag": 3.33, "Sr–Al": 3.38}, "neighbours": {"Sr1": "6 Al (4 at 3.38 and 2 at 3.44 Å), 4 Ag at 3.66 Å and 4 Sr at 4.24 Å [2 more Al at 4.10 Å]", "Sr2": "3 Ag (1 at 3.33 and 2 at 3.40 Å), 8 Al at 3.39 to 3.66 Å and 3 Sr (1 at 3.71 and 2 at 4.24 Å)", "Ag": "4 Al (1 at 2.62, 1 at 2.66 and 2 at 2.67 Å) and 5 Sr (1 at 3.33, 2 at 3.40 and 2 at 3.66 Å)", "Al1": "3 Ag (1 at 2.66 and 2 at 2.67 Å), 2 Al at 2.93 Å and 5 Sr (1 at 3.49, 2 at 3.65 and 2 at 3.66 Å)", "Al2": "2 Al at 2.59 Å, 1 Ag at 2.62 Å and 6 Sr at 3.38 to 3.44 Å"}, "lowest_mixture_of_other_formulas": [{"formula": "SrAl2", "space_group": "Imma", "share_of_atoms": 0.467, "formation_energy_eV_per_atom": -0.3, "structure_is_from": "the Materials Project"}, {"formula": "SrAg", "space_group": "Pnma", "share_of_atoms": 0.267, "formation_energy_eV_per_atom": -0.289, "structure_is_from": "the Materials Project"}, {"formula": "SrAg2Al3", "space_group": "P6/mmm", "share_of_atoms": 0.267, "formation_energy_eV_per_atom": -0.302, "structure_is_from": "Alexandria"}], "energy_above_that_mixture_meV_per_atom": 52}, "notes_on_the_results": {"notes": ["No lower state came from starting with parallel or opposed spins."]}, "run_times": {"relaxation_and_ground_state": ["The learned potential PET-MAD, first guess at the structure, which DFT may not use (9 atoms): 16 s on 4 vCPUs (Intel Xeon).", "r²SCAN single point, 3 runs (9 atoms): from 11 s (162 k-points, light settings) to 16 s (144 k-points, light settings) on 4 vCPUs (AMD EPYC), summing to 41 s.", "r²SCAN single point, 8 runs: from 7 s (9 atoms, 144 k-points, spin-polarised, light settings) to 17 s (18 atoms, 81 k-points, spin-polarised, light settings) on 16 vCPUs (AMD EPYC), summing to 90 s.", "r²SCAN relaxation (9 atoms, 180 k-points, 6 steps): 15 s on 16 vCPUs (AMD EPYC).", "r²SCAN single point with band energies (9 atoms, 240 k-points, bands at 282 k-points): 12 s on 16 vCPUs (AMD EPYC).", "Together these used 35 vCPU-minutes."]}}